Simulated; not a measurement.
{"formula": "V4ZnC2As", "space_group": "P-6m2", "property": "relaxed structure and formation energy", "method": {"name": "r²SCAN", "program": "dft", "known_error": "On alloys and other crystals with few anions or none in our tests, it missed measured formation enthalpies by 0.05 eV per atom and volumes by 1.5% on average. Its competing phases and elements may have used any of our builds. Put on one zero, their energies agreed within 0.13 meV per atom in nine of ten, but about one magnetic run in fifty ended in another state."}, "notes": ["A learned potential took the relaxation's first steps, and DFT finished it. No distortion of lower symmetry was looked for, except any that an order of spins or orbitals brings, so the crystal may be unstable against one.", "The hull is built from a list of measured and predicted phases of these elements, in the same method. Most of those were relaxed by a learned potential and then loosely by DFT, which in a few left the potential's cell as it was.", "In our tests the cohesive energies of 22 transition metals missed by 0.4 eV per atom on average, and a compound carries its elements' errors in proportion.", "The states at the Fermi level are averaged over about 0.1 eV.", "A label such as V1 counts that element's sites, in the structure's order.", "Our list of phases has no other structure of this formula, so none was compared."], "structure": {"cell": {"a": 3.013, "c": 12.049}, "sites": [["V", "2g", 0, 0, 0.3509], ["V", "2h", "1/3", "2/3", 0.1752], ["Zn", "1a", 0, 0, 0], ["C", "2i", "2/3", "1/3", 0.2587], ["As", "1d", "1/3", "2/3", 0.5]], "relaxed_in": "r²SCAN", "before_relaxation": {"source": "a calculated one from the Open Quantum Materials Database", "space_group": "P-6m2", "cell": {"a": 3.017, "c": 12.178}, "sites": [["V", "2g", 0, 0, 0.3495], ["V", "2h", "1/3", "2/3", 0.1752], ["Zn", "1a", 0, 0, 0], ["C", "2i", "2/3", "1/3", 0.2584], ["As", "1d", "1/3", "2/3", 0.5]]}}, "values": {"formation_energy_eV_per_atom": -0.508, "energy_above_hull_meV_per_atom": 54, "cohesive_energy_eV_per_atom": 5.29, "band_gap_eV": 0.0, "states_at_fermi_level_per_eV_per_atom": 0.5, "unenhanced_sommerfeld_coefficient_mJ_per_K2_per_mol_of_atoms": 1.17, "density_g_per_cm3": 6.45, "volume_Å3_per_atom": 11.84, "magnetic_order": "none", "dimensions_of_bonding": 3, "is_polar": false, "nearest_neighbours_Å": {"V–C": 2.01, "V–As": 2.5, "V–Zn": 2.74}, "neighbours": {"V1": "3 C at 2.06 Å, 3 As at 2.50 Å and 9 V (3 at 2.74 and 6 at 3.01 Å) [VC₃As₃ octahedron, angles 74 to 95°]", "V2": "3 C at 2.01 Å, 3 Zn at 2.74 Å and 9 V (3 at 2.74 and 6 at 3.01 Å)", "Zn": "6 V at 2.74 Å and 6 Zn at 3.01 Å [anticuboctahedron]", "C": "6 V (3 at 2.01 and 3 at 2.06 Å)", "As": "6 V at 2.50 Å"}, "lowest_mixture_of_other_formulas": [{"formula": "V6C5", "space_group": "P3_112", "share_of_atoms": 0.55, "formation_energy_eV_per_atom": -0.662, "structure_is_from": "the Materials Project"}, {"formula": "V4As3", "space_group": "C2/m", "share_of_atoms": 0.292, "formation_energy_eV_per_atom": -0.629, "structure_is_from": "the Materials Project"}, {"formula": "VZn3", "space_group": "Pm-3m", "share_of_atoms": 0.133, "formation_energy_eV_per_atom": -0.106, "structure_is_from": "the Materials Project"}, {"formula": "Zn", "share_of_atoms": 0.025}], "energy_above_that_mixture_meV_per_atom": 54}, "notes_on_the_results": {"notes": ["Through its 3 C and 3 As, V1 shares a face with 1 V, edges with 9 V, and corners with 9 V (V–C/As–V 139 to 177°). Through its 3 C, V2 shares edges with 3 V, and corners with 9 V (V–C–V 97 to 177°). That count leaves out Zn.", "The formation energy is relative to bcc V, hcp Zn, graphite and black As (not its usual form).", "No lower state came from starting with parallel or opposed spins."]}, "run_times": {"relaxation_and_ground_state": ["The learned potential PET-OMat, first guess at the structure, which DFT may not use (8 atoms): 13 s on 4 vCPUs (Intel Xeon).", "r²SCAN single point, 12 runs: from 8 s (8 atoms, 432 k-points, light settings) to 40 s (16 atoms, 288 k-points, spin-polarised, light settings) on 4 vCPUs (AMD EPYC), summing to 3.5 min.", "r²SCAN single point, 4 runs (16 atoms, spin-polarised, light settings): from 13 s (216 k-points) to 25 s (288 k-points) on 16 vCPUs (AMD EPYC), summing to 73 s.", "r²SCAN relaxation (8 atoms, 432 k-points, 5 steps): 15 s on 4 vCPUs (AMD EPYC).", "r²SCAN single point with band energies (8 atoms, 676 k-points, bands at 216 k-points): 22 s on 4 vCPUs (AMD EPYC).", "Together these used 37 vCPU-minutes."]}}